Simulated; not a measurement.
{"formula": "ZrV5Mo6", "space_group": "Immm", "property": "optical response and colour of a metal", "method": {"name": "r²SCAN", "program": "dft", "known_error": "In our tests on 21 metals, its reflectance near 633 nm missed the measured one by 4 percentage points in the median, but by 19 to 28 in copper, TiN and AuAl₂, and in an earlier test by 38 in VN."}, "notes": ["The spectrum is that of independent particles, without local fields or spin–orbit coupling. The free electrons' damping isn't calculated, but taken as 0.1 eV. The transitions between bands are smeared by 0.1 eV, and their lifetimes, which would smooth peaks and dips, are left out.", "A reflectance is a flat surface's at normal incidence, and the colour is that of its mirror reflection in daylight. They and ε are means over polarisations. The film is free-standing and has that mean ε, and the sunlight is AM1.5G. The sphere is far smaller than the wavelength, and a value for a range is a mean over photon energy. The dip is the lowest clear local minimum from 390 to 750 nm, and its place is only rough.", "The lowest plasmon is taken as the first energy at which ε₁ rises through zero with an ε₂ under 2, or under 5 if that zero is sharp. The strongest peak of energy loss can lie far higher. Over 8 eV ε₁ often grazes zero, so the plasmon can be many eV wide, and another zero could have counted. Its energy hasn't been tested against measurement."], "structure": {"cell": {"a": 4.393, "b": 6.217, "c": 13.128}, "sites": [["Zr", "2a", 0, 0, 0], ["V", "2d", 0.5, 0, 0.5], ["V", "4i", 0, 0, 0.333], ["V", "4j", 0.5, 0, 0.1703], ["Mo", "4h", 0, 0.2388, 0.5], ["Mo", "8l", 0, 0.2556, 0.1712]], "relaxed_in": "r²SCAN", "starting_structure": "a guess, made by putting other elements into a known structure and scaling its cell"}, "values": {"unscreened_plasma_energy_of_free_electrons_eV": 6.48, "least_unscreened_plasma_energy_over_polarisations_eV": 5.49, "polarisation_of_plasmon_and_onset": "along b", "lowest_plasmon_eV": 11.24, "interband_onset_eV": null, "reflectance_percent": {"450 nm": 56, "550 nm": 61, "633 nm": 61, "650 nm": 61}, "permittivity_at_633_nm": {"ε1": -2.2, "ε2": 29}, "dip_in_reflectance": {"wavelength_nm": 440, "reflectance_percent": 56}, "interband_ε2": {"0.5 eV": 104, "0.75 eV": 55, "1 eV": 33, "1.25 eV": 28, "1.5 eV": 28, "2 eV": 28, "3 eV": 24, "5 eV": 15}, "plasmonic_quality_−ε1/ε2_at_633_nm": 0.08, "colour_CIELAB": {"L*": 82, "a*": -1, "b*": 3, "C*": 4}, "sunlight_absorbed_by_an_opaque_piece_percent": 32, "daylight_through_a_10_nm_film_percent": 15, "width_of_hyperbolic_range_eV": 0.0, "absorption_of_a_small_sphere_in_water_um2_per_um3": {"400 to 700 nm": 10, "700 to 1350 nm": 3.9}, "mean_interband_ε2_from_800_to_2500_nm": 43}, "ground_state": {"method": "r²SCAN", "program": "dft", "energy_above_hull_meV_per_atom": 91, "magnetic_order": "none"}, "notes_on_the_results": {"notes": ["The free electrons' plasma energy is 6.48 eV (5.5 along a, 7.4 along b and 6.4 along c). The plasmon is given for light polarised along b, where the crystal conducts best. That polarisation's ε₁ first rises through zero at 2.77 eV, but with an ε₂ of 21 that is too damped to count as a plasmon. The lowest zero that is sharp, or has little loss, is the plasmon at 11.24 eV.", "For light polarised along b, the ε₂ of the transitions between bands is already over 1 at 0.3 eV, the lowest energy that is looked at, so no onset is given. A clear window, in which it stays under 1 just above the plasmon, is looked for only where the plasmon lies under 5 eV.", "The absorption of a small sphere of it in water has no strong, clear peak between 0.5 and 5 eV, but rises to 29 μm² per μm³ by 5 eV. The sphere's plasmon needs ε₁ near −3.5 and a small ε₂.", "From 2.78 eV to 3.05 eV, ε₁ is negative for one polarisation and positive for another. But to count as hyperbolic it has to be larger in size than ε₂ in both, and no such range is 0.05 eV wide. Within that stretch it comes nearest at 2.88 eV, where ε is −1.3 + 23i along a, 1.1 + 23i along b and 0.10 + 23i along c."]}, "run_times": {"this_property": ["r²SCAN single point with independent-particle optics (12 atoms, 320 k-points, 160-point k-mesh for the optics, 199 bands, k·p interpolation between the k-points): 3.4 min on 4 vCPUs (Intel Xeon)."]}}